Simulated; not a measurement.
{"formula": "Sr2YAlS5", "space_group": "Cmc2_1", "property": "phonon spectrum", "method": {"name": "harmonic phonons by finite displacements in r²SCAN", "program": "The DFT code for the forces and phonopy 4.13 for the interpolation, with our own scripts for the force constants and sums", "known_error": "In our tests of r²SCAN on insulators without moments, the highest optical frequency at Γ, without any longitudinal shift, was typically 1.3% from the measured one (91 crystals) and the entropy at 298 K 1.2% (62), with nine in ten within about 6 and 4%, but one soft polar mode was 30% too low."}, "notes": ["The force constants are from frozen waves at 6 distinct wavevectors, on a superlattice that is at least 7 Å across.", "The LO–TO splitting is from Born charges and ε∞ found by perturbation theory with r²SCAN.", "The optical frequencies at Γ are without the shift of the longitudinal modes.", "On a superlattice under 10 Å across the displacements may be off by 5% or more, since it has few of the long waves on which they rest.", "The sums over the modes are given whether or not the crystal survives to each temperature, and leave out anharmonicity and thermal expansion.", "An instability between the calculated wavevectors could be missed, as could a weak one to a uniform strain.", "The Debye temperature is that of a Debye spectrum with the same mean frequency, and can lie far from the usual one, which rests on the sound waves.", "The dispersion's lines are in the reciprocal axes of the conventional cell, and run from Γ up to the wave that doubles the primitive cell. A point with * is interpolated, which is least sure for the lowest branches, and can make a real mode imaginary. At ζ = 0 the longitudinal modes have their shift for that direction. On a superlattice under 10 Å across, a low mode with * can be off by half or more, as one was in our test of HfVGe.", "Wavevectors q are in the reciprocal axes of the conventional cell. After ≡ comes the shortest equivalent one.", "The remaining notes are on the crystal's structure and ground state.", "The gap in r²SCAN is typically 20 to 30% too narrow, by our tests."], "values": {"has_imaginary_modes": false, "highest_frequency_cm-1": 519, "optical_frequencies_at_gamma_cm-1": [54, 62, 64, 71, 82, 82, 84, 89, 91, 101, 104, 104, 111, 116, 123, 131, 132, 139, 142, 156, 165, 175, 180, 182, 184, 193, 195, 202, 205, 209, 210, 221, 226, 229, 230, 236, 236, 265, 270, 270, 294, 298, 302, 315, 316, 356, 357, 403, 405, 496, 515], "highest_longitudinal_frequency_at_gamma_cm-1": 519, "frequencies_at_zone_boundary_cm-1": {"q = (1, 0, 0) ≡ (0, 1, 0)": [33, 40, 54, 54, 55, 65, 73, 75, 77, 84, 88, 89, 91, 97, 103, 115, 122, 125, 132, 139, 139, 145, 156, 166, 173, 177, 181, 184, 192, 194, 208, 209, 210, 210, 221, 228, 236, 236, 236, 252, 261, 276, 284, 289, 304, 312, 316, 317, 356, 357, 418, 420, 496, 517], "q = (0, 0, 1/2)": [34, 34, 43, 43, 57, 57, 74, 74, 85, 85, 86, 86, 98, 98, 109, 109, 132, 132, 135, 135, 136, 136, 159, 159, 180, 180, 181, 181, 194, 194, 203, 203, 209, 209, 226, 226, 236, 236, 241, 241, 268, 268, 294, 294, 299, 299, 320, 320, 356, 356, 405, 405, 514, 514], "q = (1, 0, 1/2) ≡ (0, 1, 1/2)": [36, 36, 56, 56, 64, 64, 66, 66, 80, 80, 92, 92, 101, 101, 106, 106, 125, 125, 135, 135, 136, 136, 160, 160, 175, 175, 182, 182, 193, 193, 209, 209, 209, 209, 224, 224, 236, 236, 246, 246, 275, 275, 284, 284, 305, 305, 317, 317, 356, 356, 415, 415, 509, 509], "q = (1/2, 1/2, 0)": [65, 67, 76, 78, 91, 94, 102, 104, 106, 108, 110, 111, 126, 130, 138, 140, 147, 156, 157, 157, 159, 168, 173, 176, 184, 186, 187, 192, 200, 205, 213, 216, 227, 229, 238, 240, 245, 248, 258, 262, 263, 266, 270, 271, 294, 295, 333, 335, 378, 379, 384, 389, 478, 478], "q = (1/2, 1/2, 1/2)": [66, 66, 77, 77, 93, 93, 103, 103, 107, 107, 111, 111, 130, 130, 138, 138, 147, 147, 160, 160, 166, 166, 174, 174, 186, 186, 187, 187, 202, 202, 215, 215, 229, 229, 238, 238, 246, 246, 259, 259, 266, 266, 270, 270, 295, 295, 334, 334, 378, 378, 387, 387, 478, 478]}, "dispersion_cm-1": {"(ζ, 0, 0)": {"ζ = 0": [0, 0, 0, 54, 62, 64, 71, 82, 82, 84, 89, 91, 101, 104, 104, 111, 116, 123, 132, 134, 139, 142, 156, 165, 175, 181, 182, 184, 193, 198, 202, 205, 209, 221, 224, 226, 229, 230, 236, 265, 270, 270, 284, 294, 298, 302, 315, 316, 356, 403, 405, 405, 496, 515], "ζ = 1/2*": [65, 67, 76, 78, 91, 94, 101, 104, 106, 108, 111, 111, 126, 131, 138, 141, 147, 156, 156, 158, 158, 170, 170, 176, 185, 185, 187, 192, 200, 205, 213, 216, 227, 230, 238, 239, 244, 248, 258, 260, 264, 266, 270, 271, 294, 295, 333, 335, 378, 379, 385, 389, 478, 478], "ζ = 1": [33, 40, 54, 54, 55, 65, 73, 75, 77, 84, 88, 89, 91, 97, 103, 115, 122, 125, 132, 139, 139, 145, 156, 166, 173, 177, 181, 184, 192, 194, 208, 209, 210, 210, 221, 228, 236, 236, 236, 252, 261, 276, 284, 289, 304, 312, 316, 317, 356, 357, 418, 420, 496, 517]}, "(0, ζ, 0)": {"ζ = 0": [0, 0, 0, 54, 62, 64, 71, 82, 84, 89, 89, 91, 101, 104, 107, 111, 121, 123, 131, 132, 139, 143, 156, 166, 179, 180, 182, 184, 193, 195, 202, 208, 209, 210, 221, 227, 229, 236, 236, 256, 265, 270, 282, 298, 302, 313, 316, 316, 356, 357, 405, 426, 496, 519], "ζ = 1/2*": [23, 29, 39, 51, 55, 67, 72, 74, 83, 85, 90, 91, 100, 101, 103, 112, 117, 128, 131, 136, 139, 144, 155, 167, 176, 181, 181, 183, 193, 195, 205, 209, 209, 210, 221, 228, 232, 236, 236, 254, 263, 273, 283, 293, 303, 313, 315, 317, 356, 357, 410, 425, 496, 518], "ζ = 1": [33, 40, 54, 54, 55, 65, 73, 75, 77, 84, 88, 89, 91, 97, 103, 115, 122, 125, 132, 139, 139, 145, 156, 166, 173, 177, 181, 184, 192, 194, 208, 209, 210, 210, 221, 228, 236, 236, 236, 252, 261, 276, 284, 289, 304, 312, 316, 317, 356, 357, 418, 420, 496, 517]}, "(0, 0, ζ)": {"ζ = 0": [0, 0, 0, 58, 62, 64, 71, 82, 82, 84, 89, 91, 104, 104, 109, 111, 116, 129, 131, 133, 139, 142, 157, 165, 175, 180, 182, 185, 193, 195, 203, 205, 209, 210, 226, 226, 230, 236, 236, 251, 266, 270, 292, 294, 299, 302, 315, 323, 356, 357, 403, 408, 512, 515], "ζ = 1/4*": [17, 22, 29, 49, 61, 65, 71, 77, 82, 87, 87, 91, 95, 102, 109, 110, 125, 130, 132, 134, 138, 140, 157, 163, 176, 180, 182, 184, 193, 195, 203, 204, 209, 209, 226, 226, 234, 236, 236, 248, 266, 269, 293, 294, 299, 300, 317, 322, 356, 357, 404, 407, 512, 515], "ζ = 1/2": [34, 34, 43, 43, 57, 57, 74, 74, 85, 85, 86, 86, 98, 98, 109, 109, 132, 132, 135, 135, 136, 136, 159, 159, 180, 180, 181, 181, 194, 194, 203, 203, 209, 209, 226, 226, 236, 236, 241, 241, 268, 268, 294, 294, 299, 299, 320, 320, 356, 356, 405, 405, 514, 514]}}, "density_of_states": {"bin_width_cm-1": 40, "percent_of_modes": [1, 10, 15, 14, 13, 15, 12, 8, 1, 6, 1, 1, 3]}, "mean_frequency_cm-1": 203, "mean_frequency_by_element_cm-1": {"Sr": 109, "Y": 154, "Al": 320, "S": 228}, "debye_temperature_of_the_mean_frequency_K": 390, "widest_gap_cm-1": 52, "branch_groups": [{"branches": 48, "range_cm-1": [0, 335], "kinetic_energy_percent": {"S": 58, "Sr": 25, "Y": 12}}, {"branches": 4, "range_cm-1": [356, 426], "kinetic_energy_percent": {"Al": 59, "S": 39}}, {"branches": 2, "range_cm-1": [478, 519], "kinetic_energy_percent": {"Al": 62, "S": 38}}], "zero_point_energy_meV_per_atom": 37.8, "vibrational_free_energy_meV_per_atom": {"50 K": 37, "100 K": 34, "200 K": 18, "298 K": -9, "600 K": -133, "1000 K": -355}, "vibrational_entropy_J_per_K_mol_atoms": {"50 K": 2.9, "100 K": 9.6, "200 K": 21.7, "298 K": 30.3, "600 K": 46.9, "1000 K": 59.4}, "isochoric_heat_capacity_J_per_K_mol_atoms": {"50 K": 6.0, "100 K": 13.7, "200 K": 20.5, "298 K": 22.7, "600 K": 24.3, "1000 K": 24.7}, "isochoric_specific_heat_at_298_K_J_per_g_K": 0.452, "mean_on_site_force_constant_N_per_m": {"Sr": 72, "Y": 152, "Al": 193, "S": 112}, "rms_displacement_along_one_axis_at_298_K_Å": {"Sr": 0.109, "Y": 0.09, "Al": 0.097, "S": 0.098}, "rms_displacement_along_one_axis_at_0_K_Å": {"Sr": 0.046, "Y": 0.04, "Al": 0.052, "S": 0.053}, "rms_displacement_by_axis_at_298_K_Å": {"Sr": {"a": 0.089, "b": 0.123, "c": 0.112}, "Y": {"a": 0.079, "b": 0.094, "c": 0.097}, "Al": {"a": 0.088, "b": 0.101, "c": 0.101}, "S": {"a": 0.091, "b": 0.102, "c": 0.101}}}, "structure": {"cell": {"a": 3.943, "b": 17.657, "c": 12.423}, "sites": [["Sr", "4a", 0, 0.1146, 0], ["Sr", "4a", 0, 0.1262, 0.3548], ["Y", "4a", 0, 0.2066, 0.6523], ["Al", "4a", 0, 0.4437, 0.253], ["S", "4a", 0, 0.0427, 0.6549], ["S", "4a", 0, 0.2935, 0.0056], ["S", "4a", 0, 0.3196, 0.3066], ["S", "4a", 0, 0.3547, 0.6745], ["S", "4a", 0, 0.4975, 0.9086]], "relaxed_in": "r²SCAN", "starting_structure": "a calculated one from the Alexandria database"}, "ground_state": {"method": "r²SCAN", "program": "dft", "energy_above_hull_meV_per_atom": 20, "magnetic_order": "none"}, "notes_on_the_results": {"notes": ["The zone's boundary is listed only where a wave doubles the cell. The softest mode there has 53% of its kinetic energy on Sr, 23% on Y and 23% on S, and moves the atoms mostly along c. Sr moves furthest."]}, "run_times": {"this_property": ["r²SCAN single point, 145 runs: from 11 s (18 atoms, 64 k-points) to 35 s (36 atoms, 32 k-points) on 16 vCPUs (AMD EPYC), summing to 58 min.", "r²SCAN DFPT permittivity and Born charges with their ground state (18 atoms, 40 k-points, further k-points of its own for the field's response): 31 s on 16 vCPUs (AMD EPYC).", "phonopy, phonon spectrum and thermal properties from given force constants (18 atoms): 4 s on 4 vCPUs (AMD EPYC).", "phonopy, phonon density of states from given force constants (18 atoms): 2 s on 4 vCPUs (AMD EPYC).", "phonopy, phonon dispersion from given force constants (18 atoms): 2 s on 4 vCPUs (AMD EPYC).", "Together these used 16 vCPU-hours."]}}